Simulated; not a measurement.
{"formula": "Rb(O2)4F6", "space_group": "P-1", "property": "band gap", "method": {"name": "HSE06, without phonons or spin–orbit coupling", "program": "dft", "known_error": "We have no test on such magnets, and in our tests on 44 magnetic insulators of 3d metals HSE06 missed the measured gap by 0.7 eV on average."}, "notes": ["Whether the gap is direct is judged in the zone of the magnetic cell, which is twice as large as the crystal's primitive cell and folds its bands.", "The remaining notes are on the crystal's structure and ground state.", "r²SCAN+rVV10 can choose the wrong magnetic order, or give one to a crystal that really has none."], "values": {"band_gap_eV": 3.6, "gap_type": "direct", "least_direct_gap_eV": 3.6, "sizes_of_the_largest_moments_within_atomic_spheres_μB": {"F": 0.48, "O": 0.44}}, "structure": {"cell": {"a": 5.139, "b": 5.466, "c": 7.891, "alpha": 80.43, "beta": 76.89, "gamma": 84.73}, "sites": [["Rb", "1a", 0, 0, 0], ["O", "2i", 0.0002, 0.746, 0.5779], ["O", "2i", 0.2325, 0.759, 0.5445], ["O", "2i", 0.4583, 0.5186, 0.2485], ["O", "2i", 0.4602, 0.3207, 0.863], ["F", "2i", 0.1235, 0.2404, 0.6105], ["F", "2i", 0.0794, 0.4663, 0.102], ["F", "2i", 0.4281, 0.9726, 0.1941]], "relaxed_in": "r²SCAN+rVV10", "starting_structure": "a calculated one from the Alexandria database"}, "ground_state": {"method": "r²SCAN+rVV10", "program": "dft", "energy_above_hull_meV_per_atom": 22, "band_gap_eV": 1.79, "magnetic_order": "antiferromagnetic"}, "run_times": {"this_property": ["HSE06 single point with band energies (30 atoms, 24 k-points, bands at 5 k-points, spin-polarised): 70 s on 32 vCPUs (Intel Xeon)."]}}